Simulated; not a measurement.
{"formula": "Y6PdBi2", "space_group": "P-62m", "property": "orbital make-up of the electronic states", "method": {"name": "r²SCAN+rVV10, with Löwdin's projections of the states", "program": "our DFT code", "known_error": "In our tests on 61 crystals, our DFT code and VASP agreed within 0.05 eV on a centre and 1 point on a share nine times in ten, but another choice of orbitals often changes a share by 10 to 60% of itself, and typically moves a centre by 0.1 eV, or by 0.3 for an early metal's d and 0.7 for a metal's p."}, "notes": ["Our DFT code projects the states on free atoms' orbitals, made orthogonal by Löwdin's method, and our own script averages over energy, so counts and shares are approximate.", "A shell's centre is the mean energy of the middle 80% of its filled states, over all its element's atoms, and its marks are the means around their 10% and 90% points. Its count includes its share of the bonds, so a formally empty shell has one too.", "Energies are from the Fermi level, and states are counted down to −12 eV, or −17 for Y 4d, Bi 6s and Bi 6p. A shell may have gaps between its marks, so its centre is a mean and needn't be a level. Weight in a distant band can pull a mark far out, and the centre too.", "Densities of states are of both spins, and are converged to about 5%, except beside narrow peaks and in dips. Those at the Fermi level are averaged over about 0.1 eV, so beside a steep edge they take in its tail.", "The rest of the states lies in shells that aren't named, such as most elements' outer s, or in no orbital, as between the atoms. Most metals' empty p shells aren't projected on, so their neighbours' counts and shares take in part of that weight.", "The d shell of Y is wide enough to take in part of the neighbours' states, so its weight in the filled states and at the Fermi level can be too high.", "These states are calculated without spin–orbit coupling, which would split Bi 6p.", "The remaining notes are on the crystal's structure and ground state.", "r²SCAN+rVV10 can give a metal moments that are too large, or that the real one lacks, and can choose the wrong order."], "values": {"filled_shells": {"Y 4d": {"electrons_per_atom": 2.0, "centre_eV": -1.78, "lower_mark_eV": -4.7, "upper_mark_eV": -0.3}, "Pd 4d": {"electrons_per_atom": 9.2, "centre_eV": -3.54, "lower_mark_eV": -4.0, "upper_mark_eV": -3.2}, "Bi 6s": {"electrons_per_atom": 1.6, "centre_eV": -11.49, "lower_mark_eV": -11.8, "upper_mark_eV": -10.4}, "Bi 6p": {"electrons_per_atom": 3.8, "centre_eV": -3.14, "lower_mark_eV": -4.4, "upper_mark_eV": -1.5}}, "states_at_the_fermi_level_per_eV_per_atom": 0.59, "mean_states_per_eV_per_atom_in_ranges_from_the_fermi_level": {"−1.5 to 0 eV": 0.72, "−0.3 to 0 eV": 0.52, "0 to 0.3 eV": 0.85, "0 to 1.5 eV": 0.89}, "shares_at_the_fermi_level_percent": {"Y 4d": 83, "Bi 6p": 3, "Pd 4d": 2, "Bi 6s": 1, "the rest": 11}, "states_at_the_fermi_level_per_eV_per_atom_of_its_element": {"Y 4d": 0.73, "Pd 4d": 0.11, "Bi 6s": 0.013, "Bi 6p": 0.084}}, "structure": {"cell": {"a": 8.427, "c": 4.138}, "sites": [["Y", "3f", 0.4033, 0, 0], ["Y", "3g", 0.759, 0, 0.5], ["Pd", "1a", 0, 0, 0], ["Bi", "2d", "1/3", "2/3", 0.5]], "relaxed_in": "r²SCAN+rVV10", "starting_structure": "a calculated one from the Alexandria database"}, "ground_state": {"method": "r²SCAN+rVV10", "program": "our DFT code", "energy_above_hull_meV_per_atom": 0, "magnetic_order": "ferromagnetic"}, "notes_on_the_results": {"notes": ["Within 1.5 eV of the Fermi level the density of states, per eV and atom and averaged over about 0.1 eV, is highest (1.21) at +0.55 eV. Within 1.5 eV of the Fermi level it is lowest (0.46) at −0.30 eV."]}, "run_times": {"this_property": ["Our DFT code, r²SCAN+rVV10 single point with density of states (9 atoms, 225 k-points, 1,296-point k-mesh for the density of states, spin-polarised): 59 s on 16 vCPUs (AMD EPYC)."]}}